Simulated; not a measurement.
{"formula": "PdAg2Zn6", "space_group": "P-62m", "property": "electric field gradients and quadrupole couplings", "method": {"name": "r²SCAN", "program": "dft", "known_error": "In our tests on 74 crystals, 83 quadrupole couplings of various elements lay typically 10% from the measured ones, and within 25% four times in five, though small ones can be far off."}, "notes": ["The gradients are for atoms at rest. Vzz is the tensor's principal value of largest size. A coupling is the size of eQVzz/h, for the isotope's tabulated quadrupole moment Q (Stone, IAEA, INDC(NDS)-0833, 2021). A site's number counts its element's sites in the structure's order."], "caution": "Some of these results are doubtful; see the notes after them.", "values": {"sites": {"Pd": {"Vzz_1e21_V_per_m2": null}, "Ag": {"Vzz_1e21_V_per_m2": null}, "Zn1": {"Vzz_1e21_V_per_m2": 1.19, "asymmetry": 0.47, "Vzz_axis": "along c (towards a neighbouring Zn)", "isotope": "67Zn", "quadrupole_coupling_size_MHz": 3.51, "highest_NQR_line_MHz": 1.01}, "Zn2": {"Vzz_1e21_V_per_m2": -2.51, "asymmetry": 0.27, "Vzz_axis": "at right angles to c", "isotope": "67Zn", "quadrupole_coupling_size_MHz": 7.4, "highest_NQR_line_MHz": 2.19}}}, "structure": {"cell": {"a": 7.47, "c": 2.792}, "sites": [["Pd", "1a", 0, 0, 0], ["Ag", "2d", "1/3", "2/3", 0.5], ["Zn", "3f", 0.3577, 0, 0], ["Zn", "3g", 0.7042, 0, 0.5]], "relaxed_in": "r²SCAN", "starting_structure": "a calculated one from the Alexandria database"}, "ground_state": {"method": "r²SCAN", "program": "dft", "energy_above_hull_meV_per_atom": 86, "magnetic_order": "none"}, "notes_on_the_results": {"notes": ["In 10²¹ V/m², Vzz comes out as −0.24 (asymmetry 0.00) at Pd and +0.34 (asymmetry 0.00) at Ag. That isn't given as a value, since it changes much with the k-points."]}, "run_times": {"this_property": ["r²SCAN single point with electric field gradients (9 atoms, 3,509 k-points): 21 s on 16 vCPUs (AMD EPYC).", "r²SCAN single point with electric field gradients (9 atoms, 1,863 k-points): 46 s on 4 vCPUs (AMD EPYC).", "Together these used 8.7 vCPU-minutes."]}}